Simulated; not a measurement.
{"formula": "Zr2FeCu", "space_group": "P4/mmm", "property": "Bader charges", "method": {"name": "r²SCAN, with Bader's analysis of the density", "program": "our DFT code", "known_error": "In our tests on over 100 crystals, our DFT code's and VASP's mean charges of an element differed by 0.01 e in the median, and by about 0.3 e at most, in perchlorates, where our DFT code's match a calculation with all the electrons."}, "notes": ["A Bader charge is not an oxidation state: in a salt it's usually smaller, and in an alloy it also counts how the atoms share the space.", "Our own script averages the atoms' charges, and gives any maximum of the density on a bond between two like atoms of a non-metal or metalloid to those atoms.", "Electrons between the atoms, as in an electride, count as an atom's unless the density has a maximum there.", "The remaining notes are on the crystal's structure and ground state.", "r²SCAN puts the magnetic metals Cr, Fe and Co too low in energy beside many of their compounds, so one that has been made can seem unstable, most of all where that element is among its competing phases.", "r²SCAN can give a metal moments that are too large, or that the real one lacks, and can choose the wrong order."], "values": {"mean_charges_e": {"Zr": 1.24, "Fe": -1.24, "Cu": -1.24}, "mean_basin_volumes_Å3": {"Zr": 15.3, "Fe": 19.0, "Cu": 18.3}}, "structure": {"cell": {"a": 4.559, "c": 3.265}, "sites": [["Zr", "2e", 0, 0.5, 0.5], ["Fe", "1a", 0, 0, 0], ["Cu", "1c", 0.5, 0.5, 0]], "relaxed_in": "r²SCAN", "starting_structure": "a calculated one from the Alexandria database"}, "ground_state": {"method": "r²SCAN", "program": "our DFT code", "energy_above_hull_meV_per_atom": 88, "magnetic_order": "ferrimagnetic"}, "run_times": {"this_property": ["Our DFT code, r²SCAN single point with Bader charges (4 atoms, 3,168 k-points, spin-polarised): 2.8 min on 4 vCPUs (Intel Xeon)."]}}